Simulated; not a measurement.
{"subject": "Segregation of Re to the coincidence interface of Cu(111) with Ru(0001)", "series": ["Guests at the coincidence interface of Cu(111) with Ru(0001), in which the guest changes", "Re at the interfaces of Cu (fcc), in which the other material or the faces that meet changes"], "method": "Plane-wave PAW r²SCAN, at a cutoff of 450 eV, with no spin–orbit coupling, zero-point energy or entropy. The periodic cell has 139 sites and one guest for every 0.72 nm² of the interface, 9.1 Å from its images. Its size is fixed, and its second interface, whose atoms are held, is 14.7 Å away across the Cu. The learned potential PET-MAD proposed forms at the interface from 25 starts. r²SCAN relaxed 7 of those forms, mostly the likeliest to be lowest. The perfect crystal, in a cell of 108 sites, was searched likewise. The starts had the guest both on sites and in holes, and an atom that it replaces goes to the perfect crystal. A guest beside a vacancy wasn't tried, and a large one may lie lower there. Nor was it tried on the sites of the Ru or inside that, where it may lie lower. Relaxations ran to 0.015 eV/Å, looser than the program's default, on 6 k-points with a Gaussian smearing of 0.25 eV. Each energy is a single point on 35 k-points, at a smearing of 0.15 eV, with a search for lower electronic states, extrapolated to no smearing. In those the program solves a few k-points and interpolates to the rest, which isn't its default, and the search's trials take a coarser mesh. The other cells' meshes are about as dense. The other methods are such single points on r²SCAN's lowest structures, scaled to their own volume of Cu: PBEsol (360 eV, lengths × 0.9964) and RPBE (360 eV, lengths × 1.0269). Neighbours are an element's atoms up to 1.25 times as far as its nearest. A segregation energy is a form's energy less that of the guest's lowest form in the perfect crystal, so a negative one means that the interface binds it. Whether the guest would dissolve or precipitate isn't tested.", "known_errors": "In our tests on 6 cases at interfaces, twice the area moved the lowest segregation energy by 0.04 eV on average (8% of the mean size, and at most 0.11 eV), and the change in the work of separation by 0.07 eV on average (8% of the mean size, and at most 0.18 eV). Harder searches on other potentials found a form over 0.05 eV lower, in the bulk or at the interface, in none of 20 random cases, and on the faces in 4 of 20. None of those tests had a compound wire or SiO2. ", "lab_check": "Too few measurements could be compared to pass or fail our segregation energies at interfaces. Against the only one, a loosely measured enthalpy at Al's interface with Al₂O₃, r²SCAN bound the guest too weakly, by 57% of the measured size.", "clean_interface": {"method": "r²SCAN", "surface_cells_of_wire_and_partner": [13, 12], "angle_between_their_shortest_lattice_vectors_deg": 16.1, "wire_strain_percent": 0, "partner_principal_strains_percent": [-2.7, -2.7], "wire_thickness_A": 14.7, "partner_thickness_A": 8.7, "wire_atoms_in_a_full_layer": 13, "wire_atoms_added_at_the_interface": 0, "wires_outer_layers": [{"atoms": 13, "spacing_from_the_partners_first_layer_A": 2.29}], "pairs_across_the_interface": {"Cu-Ru": {"shortest_A": 2.47, "within_3.34_A": {"pairs_per_nm2": 58.4, "mean_A": 2.85}}}, "work_of_separation_J_m2": 3.27, "work_of_parting_one_layer_within_the_wire_J_m2": 3.22, "found_by": "learned potentials' searches over translations and the number of the wire's atoms, with the lowest forms relaxed in r²SCAN. The orientation and termination were chosen, and the interface was kept sharp."}, "in_the_perfect_crystal": [{"form": "in place of Cu", "r²SCAN": {"site_without_the_guest": {"neighbours": "12 Cu at a mean 2.53 Å", "Voronoi_volume_A3": 11.4}, "guest_to_neighbours_A": {"Cu": [2.56, 2.56, 2.56, 2.56, 2.56, 2.56, 2.56, 2.56, 2.56, 2.56, 2.56, 2.56]}, "guest_Voronoi_volume_A3": 11.8, "largest_move_of_the_host_A": 0.03, "guest_Bader_charge_e": 0.0}}], "at_the_interface": [{"form": "in place of Cu, 1.1 Å from the plane", "such_places_per_nm2": 4.17, "r²SCAN": {"site_without_the_guest": {"neighbours": "9 Cu at a mean 2.54 Å and 3 Ru at a mean 2.73 Å", "Voronoi_volume_A3": 12.2}, "guest_to_neighbours_A": {"Ru": [2.46, 2.57, 2.63], "Cu": [2.5, 2.56, 2.6, 2.61, 2.61, 2.62, 2.68, 2.71, 2.74]}, "guest_Voronoi_volume_A3": 12.5, "largest_move_of_the_host_A": 0.24, "guest_Bader_charge_e": 0.14, "segregation_energy_eV": -1.12}}, {"form": "in place of Cu, 1.1 Å from the plane", "such_places_per_nm2": 1.39, "r²SCAN": {"site_without_the_guest": {"neighbours": "9 Cu at a mean 2.54 Å and 3 Ru at a mean 2.68 Å", "Voronoi_volume_A3": 12.0}, "guest_to_neighbours_A": {"Cu": [2.54, 2.54, 2.54, 2.61, 2.61, 2.62, 2.65, 2.66, 2.66], "Ru": [2.54, 2.55, 2.56]}, "guest_Voronoi_volume_A3": 12.2, "largest_move_of_the_host_A": 0.08, "guest_Bader_charge_e": 0.13, "segregation_energy_eV": -1.05}}, {"form": "in place of Cu, 1.1 Å from the plane", "such_places_per_nm2": 4.17, "r²SCAN": {"site_without_the_guest": {"neighbours": "9 Cu at a mean 2.54 Å and 3 Ru at a mean 2.81 Å", "Voronoi_volume_A3": 12.2}, "guest_off_that_site_A": 0.34, "guest_to_neighbours_A": {"Ru": [2.43, 2.52, 2.89], "Cu": [2.49, 2.53, 2.55, 2.61, 2.64, 2.66, 2.66, 2.67, 2.72]}, "guest_Voronoi_volume_A3": 12.5, "largest_move_of_the_host_A": 0.33, "guest_Bader_charge_e": 0.13, "segregation_energy_eV": -0.94}}, {"form": "in place of Cu, 1.1 Å from the plane", "such_places_per_nm2": 4.17, "r²SCAN": {"site_without_the_guest": {"neighbours": "9 Cu at a mean 2.53 Å and 3 Ru at a mean 2.80 Å", "Voronoi_volume_A3": 12.2}, "guest_to_neighbours_A": {"Ru": [2.39, 2.61, 2.97], "Cu": [2.5, 2.52, 2.54, 2.6, 2.62, 2.63, 2.65, 2.66, 2.7]}, "guest_Voronoi_volume_A3": 12.5, "largest_move_of_the_host_A": 0.19, "guest_Bader_charge_e": 0.13, "segregation_energy_eV": -0.89}}, {"form": "in place of Cu, 1.2 Å from the plane (the roomiest site)", "such_places_per_nm2": 4.17, "r²SCAN": {"site_without_the_guest": {"neighbours": "9 Cu at a mean 2.52 Å and 1 Ru at a mean 2.47 Å", "Voronoi_volume_A3": 12.2}, "guest_to_neighbours_A": {"Ru": [2.32], "Cu": [2.53, 2.55, 2.55, 2.58, 2.61, 2.61, 2.61, 2.64, 2.65]}, "guest_Voronoi_volume_A3": 12.8, "largest_move_of_the_host_A": 0.17, "guest_Bader_charge_e": 0.17, "segregation_energy_eV": -0.89}}, {"form": "in place of Cu, 3.2 Å from the plane", "such_places_per_nm2": 4.17, "r²SCAN": {"site_without_the_guest": {"neighbours": "12 Cu at a mean 2.54 Å", "Voronoi_volume_A3": 11.5}, "guest_to_neighbours_A": {"Cu": [2.53, 2.55, 2.55, 2.55, 2.56, 2.56, 2.57, 2.57, 2.57, 2.58, 2.58, 2.58]}, "guest_Voronoi_volume_A3": 11.9, "largest_move_of_the_host_A": 0.05, "guest_Bader_charge_e": 0.02, "segregation_energy_eV": -0.19}}, {"form": "in place of Cu, 3.3 Å from the plane (the tightest site)", "such_places_per_nm2": 1.39, "r²SCAN": {"site_without_the_guest": {"neighbours": "12 Cu at a mean 2.52 Å", "Voronoi_volume_A3": 11.3}, "guest_to_neighbours_A": {"Cu": [2.54, 2.54, 2.54, 2.54, 2.55, 2.55, 2.55, 2.56, 2.56, 2.57, 2.58, 2.58]}, "guest_Voronoi_volume_A3": 11.8, "largest_move_of_the_host_A": 0.08, "guest_Bader_charge_e": 0.03, "segregation_energy_eV": -0.08}}], "lowest_form": {"segregation_energy_eV": {"r²SCAN": -1.12, "PBEsol": -1.09, "RPBE": -1.11}, "agreement": "The methods agree on the sign. In r²SCAN, PBEsol and RPBE the interface binds the guest. They span 0.03 eV, or 3% of the largest."}, "structure": {"about": "The lowest form at the interface, relaxed in r²SCAN, in Å, from the guest outwards. The interface is normal to z.", "cell": [[8.849, 2.189, 0.0], [-6.32, 6.568, 0.0], [0.0, 0.0, 23.36]], "atoms": "Re 0.00 0.00 0.00; Ru -1.05 0.95 2.02; Cu 1.12 -2.22 -0.24; Cu 1.34 2.16 -0.30; Ru 1.55 0.22 2.03; Cu -2.59 0.17 -0.20; Cu -1.40 -2.19 -0.23; Cu -1.31 2.25 -0.22; Cu 2.61 0.04 -0.24; Ru -0.33 -1.65 2.02; Cu -0.09 -1.40 -2.28; Cu 1.21 0.76 -2.31; Cu -1.29 0.80 -2.27; Ru 0.88 2.79 2.06; Cu 2.46 -1.42 -2.28; Ru -2.90 -0.94 2.07; Cu -2.60 -1.35 -2.29; Cu -0.04 2.98 -2.31; Ru 2.21 -2.39 2.06; Ru 0.06 -0.18 4.19; Cu 3.72 -2.12 -0.18; Ru -1.62 3.49 2.05; Ru -3.51 1.62 2.08; Cu 1.18 -3.58 -2.35; Ru 3.42 2.00 2.07; Cu 3.74 0.80 -2.33; Cu -1.37 -3.57 -2.34; Cu 2.48 2.98 -2.39; Ru 4.04 -0.55 2.05; Cu -3.90 2.34 -0.28; Cu 1.18 -0.66 -4.36; Cu -3.82 0.84 -2.36; Cu -2.57 3.01 -2.29; Cu -1.34 -0.63 -4.35; Cu -0.07 1.55 -4.36; Ru -0.57 2.37 4.19; Ru 1.95 1.65 4.16; Ru -2.46 0.54 4.20; Ru -1.82 -1.99 4.18; Ru 2.59 -0.91 4.19; Cu -5.02 0.14 -0.35; Ru 0.70 -2.72 4.18; Cu 5.06 0.09 -0.21; Cu -0.09 -2.83 -4.38; Cu 2.45 1.54 -4.40; Cu -2.58 1.57 -4.38; Cu 4.98 -1.38 -2.27; Cu 3.70 -0.65 -4.36; Cu 2.46 -2.83 -4.37; Cu -2.62 -2.81 -4.36; Cu -3.87 -0.63 -4.38; Cu 1.18 3.75 -4.39; Ru -3.09 3.10 4.18; Ru 1.33 4.21 4.15; Ru 4.48 0.91 4.17; Cu -0.09 0.11 -6.42; Ru -0.98 0.91 6.35; Ru 1.54 0.18 6.34; Ru -0.36 -1.65 6.35; Cu 6.22 -2.23 -0.22; Ru -4.99 1.28 4.16; Ru -6.01 2.39 2.07; Ru 5.12 -1.63 4.18; Cu -6.48 2.19 -0.36; Cu 1.17 -2.08 -6.43; Cu 2.42 0.10 -6.44; Cu -1.36 -2.07 -6.42; Cu -2.62 0.12 -6.42; Cu -5.13 1.55 -4.41; Cu 1.17 2.31 -6.44; Ru 0.92 2.74 6.32; Cu -1.35 2.32 -6.43; Ru 6.61 -1.25 2.05; Ru -2.89 -0.91 6.36; Ru 2.17 -2.38 6.35; Cu 4.99 -2.81 -4.36; Ru -1.61 3.47 6.33; Ru -3.52 1.65 6.33; Ru 3.43 2.02 6.31; Ru 4.07 -0.54 6.33; Cu 3.70 -2.08 -6.44; Cu -3.87 2.30 -6.45; Cu 4.95 0.12 -6.43; Cu -5.15 0.11 -6.45; Ru 0.09 -0.22 8.43; Cu -0.11 -1.33 -8.47; Cu 1.14 0.87 -8.49; Cu -1.37 0.88 -8.47; Ru -0.53 2.36 8.44; Ru -2.44 0.59 8.43; Ru 1.99 1.63 8.44; Ru -1.88 -2.01 8.43; Ru 2.59 -0.94 8.46; Ru 0.67 -2.76 8.44; Cu 2.41 -1.33 -8.51; Cu -2.65 -1.33 -8.47; Cu -0.11 3.08 -8.49; Ru -6.05 2.37 6.31; Cu 6.22 -2.06 -6.43; Ru 6.60 -1.28 6.33; Cu 1.17 -3.52 -8.51; Cu -1.37 -3.50 -8.49; Cu 3.66 0.86 -8.50; Cu 2.42 3.05 -8.51; Cu -6.41 2.30 -6.45; Cu -3.90 0.86 -8.50; Cu -2.63 3.06 -8.51; Ru 1.30 4.18 8.44; Ru -3.07 3.12 8.46; Ru 4.48 0.95 8.44; Ru -4.99 1.31 8.44; Cu 4.94 -1.31 -8.51; Ru 5.10 -1.63 8.46; Cu -1.39 -0.57 -10.49; Cu 1.13 -0.55 -10.54; Cu -0.15 1.67 -10.53; Cu -0.22 0.29 10.83; Cu -0.08 -2.77 -10.54; Cu 2.37 1.63 -10.58; Cu 1.18 -1.89 10.74; Cu 2.36 0.25 10.71; Cu -2.67 1.60 -10.55; Cu 1.06 2.42 10.69; Cu -1.27 -1.99 10.83; Cu -1.54 2.37 10.74; Cu -2.73 0.06 10.83; Cu 2.42 -2.77 -10.59; Cu 3.64 -0.58 -10.59; Cu -2.64 -2.76 -10.55; Cu -3.96 -0.61 -10.53; Cu 1.16 3.83 -10.57; Cu 3.65 -2.01 10.68; Cu -3.98 2.32 10.71; Cu 4.99 0.07 10.74; Cu -5.18 1.59 -10.58; Cu -5.22 0.11 10.69; Cu 4.93 -2.74 -10.59; Cu 6.24 -2.02 10.71; Cu -6.39 2.40 10.69"}, "run_times": ["relaxations with the learned potential PET-MAD, which propose the guest's sites, 2 runs (108 to 139 atoms): 167 to 256 s each on 16 vCPUs (AMD EPYC, Intel Xeon).", "r²SCAN relaxation, 6 runs (108 to 139 atoms): 95 to 434 s each on 8 vCPUs (AMD EPYC, Intel Xeon).", "r²SCAN single point, with a search for lower electronic states, in the DFT code, 3 runs (108 to 139 atoms): 354 to 867 s each on 16 vCPUs (AMD EPYC, Intel Xeon).", "PBEsol stresses of the perfect crystal, for its lattice, in the DFT code (1 atoms): 4 s on 16 vCPUs (AMD EPYC).", "PBEsol single point, with a search for lower electronic states, in the DFT code, 2 runs (108 atoms): 319 to 812 s each on 8 vCPUs (AMD EPYC, Intel Xeon).", "RPBE stresses of the perfect crystal, for its lattice, in the DFT code (1 atoms): 5 s on 16 vCPUs (AMD EPYC).", "RPBE single point, with a search for lower electronic states, in the DFT code, 2 runs (108 atoms): 466 to 928 s each on 8 vCPUs (AMD EPYC, Intel Xeon).", "r²SCAN relaxation, 7 runs (139 atoms): 279 to 814 s each on 16 vCPUs (AMD EPYC, Intel Xeon 6975P-C).", "r²SCAN single point, with a search for lower electronic states, in the DFT code, 7 runs (139 atoms): 38 to 63 s each on one H100.", "PBEsol single point, with a search for lower electronic states, in the DFT code, 2 runs (139 atoms): 26 to 28 s each on one H100.", "RPBE single point, with a search for lower electronic states, in the DFT code (139 atoms): 30 s on one H100.", "RPBE single point, with a search for lower electronic states, in the DFT code (139 atoms): 28 s on one H200."]}